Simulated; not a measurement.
{"formula": "CaU(PO4)2", "space_group": "Pnma", "property": "magnetic ordering temperature, exchange couplings and magnons", "method": {"name": "r²SCAN+U (U = 1 eV on uranium) fit to collinear orders' energies, with a classical Monte Carlo", "program": "The DFT code and UppASD 6.0.2", "known_error": "Our tests had too few crystals with such spins to give its error."}, "notes": ["These values belong to the calculated collinear order, which may well not be the real one, and another order would have others.", "The couplings are from the energies of collinear orders, with the relaxed crystal held. 15 runs were made, in cells of up to 96 atoms. The k-meshes have 8 to 18 points.", "The Curie–Weiss temperature is much rougher than an ordering temperature, and can have the wrong sign where couplings compete.", "With the same couplings, quantum spins S would have mean-field and Curie–Weiss temperatures (S + 1)/S times as large as these classical ones.", "With a U the couplings and magnons may still be too strong. Classical spins order too low, which can hide that in the temperature.", "The remaining notes are on the crystal's structure and ground state.", "The ground state's moments on uranium are the spins alone, without the orbital moments that spin–orbit coupling brings. The real moments on uranium, and their order, may be quite different, or they may vanish.", "In our tests on UO₂, CeO₂ and CeF₃, the gap in r²SCAN+U was about 1 to 3 eV too narrow (against the measured gaps in Chen and Kaltsoyannis, J. Phys. Chem. C 126, 11426, 2022; Lukens et al., Chemical Science, 2023; and Itoh et al., Journal of Luminescence, 2009).", "With spin–orbit coupling a gap in r²SCAN+U is usually too narrow, so it needn't be nearer the real one than the gap without.", "r²SCAN+U can choose the wrong magnetic order, or give one to a crystal that really has none."], "caution": "Some of these results are doubtful; see the notes after them.", "values": {"curie_temperature_K": null}, "structure": {"cell": {"a": 13.954, "b": 6.97, "c": 6.156}, "sites": [["Ca", "4c", 0.1193, 0.25, 0.1063], ["U", "4c", 0.3727, 0.25, 0.8713], ["P", "4c", 0.1287, 0.25, 0.6015], ["P", "4c", 0.3714, 0.25, 0.3711], ["O", "4c", 0.034, 0.25, 0.7302], ["O", "4c", 0.2099, 0.25, 0.7699], ["O", "4c", 0.2876, 0.25, 0.208], ["O", "4c", 0.4611, 0.25, 0.2254], ["O", "8d", 0.1329, 0.0733, 0.4512], ["O", "8d", 0.1295, 0.5775, 0.0285]], "relaxed_in": "r²SCAN+U (U = 1 eV on uranium)", "starting_structure": "a measured one from the Crystallography Open Database"}, "ground_state": {"method": "r²SCAN+U", "program": "dft", "energy_above_hull_meV_per_atom": 0, "magnetic_order": "ferromagnetic", "kind_of_order_is_decided_in_this_method": false}, "notes_on_the_results": {"notes": ["Because of the f moments of U, none of the figures below is given as a value.", "They are fitted to E = −Σ J e·e over pairs of unit vectors, so a positive J favours parallel spins. There are 7 couplings, out to 8.4 Å, which take in those of longer bonds. Of the couplings, 1 is too small to tell from none, and taken as none. The fit misses the energies by 0.00 meV per spin, where those energies span 0.33 meV per spin. The spins are U 2.0 μB, by the orders' net moments. Spin–orbit coupling is left out, and the functional describes the f moments of U badly, so what follows may be far from the truth.", "The chief couplings in meV, each with the first atom's number of such neighbours: U–U +0.06 (2 at 5.22 Å), +0.05 (4 at 5.77 Å), −0.03 (2 at 6.16 Å), 0.00 (2 at 6.76 Å), −0.01 (2 at 6.97 Å), +0.04 (2 at 7.14 Å).", "All of one atom's couplings add up to: U +0.33 meV.", "In the model this order is stable against every small turn, so no spiral, canting or other order lies lower.", "In a classical Monte Carlo (UppASD) it orders at 0.83 K, against 1.3 K in mean field. In one direction the order has next to no stiffness, so the Monte Carlo's figure depends much on the shape of the sample that was simulated, and isn't given as a value. The Curie–Weiss temperature is +1.3 K for these classical spins.", "Magnons, by UppASD's linear spin-wave theory without anisotropy: their band is 0.65 meV wide, and the stiffness D of ħω = Dq² is 0.70 meV Å², the geometric mean of three principal values that run from 0.05 to 3.8. That is an exchange stiffness A of 0.00 pJ/m.", "The remaining notes are on the crystal's structure and ground state.", "Learned potentials relaxed some other structures of this formula and put them higher, and DFT didn't calculate them, so one may still be lower.", "The magnetic order is undecided, since the lowest states are too close to rank with confidence.", "The ground state's band edges weren't searched for again with spin–orbit coupling, so its gap with that may be too wide."]}, "run_times": {"this_property": ["r²SCAN+U single point, 15 runs (spin-polarised): from 50 s (48 atoms, 18 k-points) to 3.1 min (96 atoms, 12 k-points) on 16 vCPUs (AMD EPYC), summing to 30 min.", "UppASD, classical Heisenberg Monte Carlo temperature scan with the model's ground state and spin waves (4 spins and 28 couplings per cell, supercells of some thousands of spins): 16 s on 16 vCPUs (Intel Xeon).", "Together these used 8.0 vCPU-hours."]}}